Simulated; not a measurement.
{"formula": "Pt6Cu5", "space_group": "P-1", "property": "orbital make-up of the electronic states", "method": {"name": "r²SCAN, with Löwdin's projections of the states", "program": "our DFT code", "known_error": "In our tests on 61 crystals, our DFT code and VASP agreed within 0.05 eV on a centre and 1 point on a share nine times in ten, but another choice of orbitals often changes a share by 10 to 60% of itself, and typically moves a centre by 0.1 eV, or by 0.3 for an early metal's d and 0.7 for a metal's p."}, "notes": ["Our DFT code projects the states on free atoms' orbitals, made orthogonal by Löwdin's method, and our own script averages over energy, so counts and shares are approximate.", "A shell's centre is the mean energy of the middle 80% of its filled states, over all its element's atoms, and its marks are the means around their 10% and 90% points. Its count includes its share of the bonds, so a formally empty shell has one too.", "Energies are from the Fermi level, and states are counted down to −12 eV. A shell may have gaps between its marks, so its centre is a mean and needn't be a level. Weight in a distant band can pull a mark far out, and the centre too.", "Densities of states are of both spins, and are converged to about 5%, except beside narrow peaks and in dips. Those at the Fermi level are averaged over about 0.1 eV, so beside a steep edge they take in its tail.", "The rest of the states lies in shells that aren't named, such as most elements' outer s, or in no orbital, as between the atoms. Most metals' empty p shells aren't projected on, so their neighbours' counts and shares take in part of that weight.", "These states are calculated without spin–orbit coupling, which would split Pt 5d.", "The remaining notes are on the crystal's structure and ground state.", "Another structure of this formula, one from Alexandria in space group P1, lies 7 meV per atom below the crystal."], "structure": {"cell": {"a": 4.63, "b": 6.024, "c": 6.044, "alpha": 107.81, "beta": 97.68, "gamma": 104.64}, "sites": [["Pt", "2i", 0.176, 0.7334, 0.6266], ["Pt", "2i", 0.3598, 0.4524, 0.2646], ["Pt", "2i", 0.4487, 0.8213, 0.0943], ["Cu", "1a", 0, 0, 0], ["Cu", "2i", 0.0904, 0.3584, 0.8171], ["Cu", "2i", 0.2715, 0.0904, 0.4555]], "relaxed_in": "r²SCAN", "starting_structure": "a calculated one from the Alexandria database"}, "values": {"filled_shells": {"Pt 5d": {"electrons_per_atom": 9.1, "centre_eV": -3.24, "lower_mark_eV": -5.8, "upper_mark_eV": -0.6}, "Cu 3d": {"electrons_per_atom": 9.7, "centre_eV": -2.41, "lower_mark_eV": -4.2, "upper_mark_eV": -1.0}}, "states_at_the_fermi_level_per_eV_per_atom": 0.73, "mean_states_per_eV_per_atom_in_ranges_from_the_fermi_level": {"−1.5 to 0 eV": 1.45, "−0.3 to 0 eV": 1.05, "0 to 0.3 eV": 0.52, "0 to 1.5 eV": 0.35}, "shares_at_the_fermi_level_percent": {"Pt 5d": 69, "Cu 3d": 18, "the rest": 13}, "states_at_the_fermi_level_per_eV_per_atom_of_its_element": {"Pt 5d": 0.92, "Cu 3d": 0.29}}, "ground_state": {"method": "r²SCAN", "program": "our DFT code", "energy_above_hull_meV_per_atom": 53, "magnetic_order": "none"}, "notes_on_the_results": {"notes": ["Within 1.5 eV of the Fermi level the density of states, per eV and atom and averaged over about 0.1 eV, is highest (1.92) at the lower end of that range. Within 1.5 eV of the Fermi level it is lowest (0.27) at +1.05 eV."]}, "run_times": {"this_property": ["Our DFT code, r²SCAN single point with density of states (11 atoms, 392 k-points, 2,160-point k-mesh for the density of states): 2.2 min on 16 vCPUs (Intel Xeon)."]}}